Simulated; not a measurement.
{"formula": "LaCoNiAs2", "space_group": "P4/nmm", "property": "relaxed structure and formation energy", "method": {"name": "r²SCAN", "program": "dft", "known_error": "On compounds other than oxides and halides in our tests, it missed measured formation enthalpies by 0.06 eV per atom and volumes by 1.6% on average. Its competing phases and elements may have used any of our builds. Put on one zero, their energies agreed within 0.13 meV per atom in nine of ten, but about one magnetic run in fifty ended in another state."}, "notes": ["A learned potential took the relaxation's first steps, and DFT finished it. No distortion of lower symmetry was looked for, except any that an order of spins or orbitals brings, so the crystal may be unstable against one.", "In our tests the cohesive energies of 22 transition metals missed by 0.4 eV per atom on average, and a compound carries its elements' errors in proportion.", "The states at the Fermi level are averaged over about 0.1 eV.", "A label such as As1 counts that element's sites, in the structure's order.", "Our list of phases has no other structure of this formula, so none was compared.", "r²SCAN puts the magnetic metals Cr, Fe and Co too low in energy beside many of their compounds, so one that has been made can seem unstable, most of all where that element is among its competing phases. In our tests, the formation energies of CoSb, Co₂P, Zr₂Co, HfCo₂, FeGe, FeSi and Cr₃Si lay about 0.1 to 0.2 eV per atom above measured ones, but those of Pt's alloys with Cr or Fe (CrPt₃, FePt, FePt₃ and Fe₃Pt) lay about as far below."], "values": {"formation_energy_eV_per_atom": -0.833, "energy_above_hull_meV_per_atom": 44, "cohesive_energy_eV_per_atom": 4.64, "band_gap_eV": 0.0, "states_at_fermi_level_per_eV_per_atom": 0.5, "unenhanced_sommerfeld_coefficient_mJ_per_K2_per_mol_of_atoms": 1.17, "density_g_per_cm3": 8.05, "volume_Å3_per_atom": 16.76, "magnetic_order": "none", "dimensions_of_bonding": 3, "is_polar": false, "nearest_neighbours_Å": {"Co–As": 2.35, "Ni–As": 2.46, "La–Ni": 3.16}, "neighbours": {"La": "4 Ni at 3.16 Å, 8 As (4 at 3.16 and 4 at 3.18 Å) and 5 Co (4 at 3.26 and 1 at 3.40 Å) [1 more As at 3.61 Å]", "Co": "5 As (4 at 2.35 and 1 at 2.41 Å) and 5 La (4 at 3.26 and 1 at 3.40 Å) [distorted CoAs₅ square pyramid]", "Ni": "4 As at 2.46 Å, 4 Ni at 2.98 Å and 4 La at 3.16 Å [NiAs₄ tetrahedron, angles 105 to 118°]", "As1": "4 Co at 2.35 Å and 4 La at 3.16 Å", "As2": "1 Co at 2.41 Å, 4 Ni at 2.46 Å and 4 La at 3.18 Å"}, "shortest_distances_of_other_pairs_Å": {"Co–Co": 3.64}, "lowest_mixture_of_other_formulas": [{"formula": "LaNi2As2", "space_group": "Pnma", "share_of_atoms": 0.5, "formation_energy_eV_per_atom": -0.936, "structure_is_from": "our own calculations"}, {"formula": "LaAs", "space_group": "Fm-3m", "share_of_atoms": 0.2, "formation_energy_eV_per_atom": -1.838, "structure_is_from": "the Materials Project"}, {"formula": "CoAs2", "space_group": "P2_1/c", "share_of_atoms": 0.15, "formation_energy_eV_per_atom": -0.277, "structure_is_from": "the Materials Project"}, {"formula": "Co", "share_of_atoms": 0.15}], "energy_above_that_mixture_meV_per_atom": 44}, "structure": {"origin_choice": 2, "cell": {"a": 4.219, "c": 9.413}, "sites": [["La", "2c", 0.25, 0.25, 0.2497], ["Co", "2c", 0.25, 0.25, 0.6105], ["Ni", "2a", 0.75, 0.25, 0], ["As", "2b", 0.75, 0.25, 0.5], ["As", "2c", 0.25, 0.25, 0.8661]], "relaxed_in": "r²SCAN", "before_relaxation": {"source": "a calculated one from the Open Quantum Materials Database", "space_group": "P4/nmm", "origin_choice": 2, "cell": {"a": 4.226, "c": 9.485}, "sites": [["La", "2c", 0.25, 0.25, 0.249], ["Co", "2c", 0.25, 0.25, 0.6139], ["Ni", "2a", 0.75, 0.25, 0], ["As", "2b", 0.75, 0.25, 0.5], ["As", "2c", 0.25, 0.25, 0.8658]]}}, "notes_on_the_results": {"notes": ["The hull is built from a list of measured and predicted phases of these elements, in the same method. Most of those were relaxed by a learned potential and then loosely by DFT, which in a few left the potential's cell as it was. Where a further search of such a phase's structure and magnetic order ended lower and lowers the hull, that result counts.", "Through its 8 As, La shares faces with 4 La and 5 Co, edges with 4 La and 4 Ni, and corners with 4 La, 4 Co and 8 Ni. Through its 5 As, Co shares faces with 5 La, edges with 4 Co, and corners with 4 La, 4 Co (Co–As–Co 128°) and 4 Ni. Through its 4 As, Ni shares edges with 4 La and 4 Ni, and corners with 8 La, 4 Co and 4 Ni (Ni–As–Ni 118°).", "The formation energy is relative to double hcp La, ferromagnetic fcc Co (lower in r²SCAN than its usual form), ferromagnetic fcc Ni and black As (not its usual form).", "The relaxed crystal is itself among the listed phases, one from OQMD.", "No lower state came from starting with parallel or opposed spins."]}, "run_times": {"relaxation_and_ground_state": ["The learned potential PET-OMat, first guess at the structure, which DFT may not use (10 atoms): 12 s on 4 vCPUs (AMD EPYC).", "r²SCAN single point, 17 runs: from 10 s (10 atoms, 196 k-points, light settings) to 90 s (20 atoms, 108 k-points, spin-polarised, light settings) on 4 vCPUs, summing to 11 min.", "r²SCAN relaxation (10 atoms, 256 k-points, 5 steps): 27 s on 4 vCPUs (Intel Xeon 6975P-C).", "r²SCAN single point with band energies (10 atoms, 294 k-points, bands at 144 k-points): 21 s on 4 vCPUs (Intel Xeon 6975P-C).", "Together these used 47 vCPU-minutes."]}}